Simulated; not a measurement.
{"title": "Selective deposition: MoO₂Br₂ [dibromodioxomolybdenum] on a layer of the inhibitor SiMe₂(NMe₂)₂ [bis(dimethylamino)dimethylsilane] on bare Mo(110)", "layer": {"each_molecule_binds_by": "SiMe₂(NMe₂)₂ → SiC₆H₁₇N₂* + ½ H₂", "molecules_in_the_full_cell": 3, "molecules_per_nm2": 2.0, "note": "The layer is taken as given here, whether or not it would form and last at a process's temperature."}, "notation": "A star marks what is bound to the surface, and an inhibitor's group is written as its formula in square brackets.", "series": [{"series": "Selective deposition: MoO₂Br₂ [dibromodioxomolybdenum] on a layer of SiMe₂(NMe₂)₂ [bis(dimethylamino)dimethylsilane] on each surface", "what_changes": "the surface"}, {"series": "Selective deposition: each precursor on a layer of SiMe₂(NMe₂)₂ [bis(dimethylamino)dimethylsilane] on bare Mo(110)", "what_changes": "the precursor"}, {"series": "Selective deposition: MoO₂Br₂ [dibromodioxomolybdenum] on a layer of each inhibitor on bare Mo(110)", "what_changes": "the inhibitor"}], "method": {"slab": "The slab was cut from the bulk crystal, with 4 atomic layers. The lowest 2 are held at the bulk's places. Its pattern was then repeated in a wider cell. Learned potentials proposed the layer's packing. For this record DFT relaxed all but the 44 held atoms of the slab's 166 (Mo₈₈Si₃C₁₈H₅₁N₆), in a periodic cell of 12.96 by 13.34 Å at 117° (1.54 nm²) that is 27.5 Å high. Those atoms and that height are the full layer's.", "dft": "Plane-wave PAW DFT, with a cutoff of 540 eV (around which the plane waves fade out), a 2×2 mesh of k-points shifted from Γ by 0.5 and 0.5 of a step, Gaussian smearing of 0.2 eV and a dipole correction. Each gas is one molecule in a box, at the same cutoff. Structures were converged on r²SCAN+rVV10's own forces, to 0.05 eV/Å, or at worst 0.1, unless a doubt says otherwise, by our optimiser, in which a learned potential only chooses the next point. Each energy is then a single point with a search for lower electronic states, magnetic ones included. The values in optB88-vdW and rev-vdW-DF2 are such single points on r²SCAN+rVV10's structures, and not those methods' own minima or saddles.", "search": "The structures were proposed by the potential PET-MAD (PET-MAD-S 1.6, learned from r²SCAN without spin), with D3(BJ) added. For binding, the whole precursor was dropped on the layer from up to 32 starts, and the lowest were briefly annealed with the layer. A reaction's own start counts as bound too, unless the potential's way in to it has a hump that would hinder it. A lower start behind such a hump is noted, or listed as a reaction if it binds by over 1.8 eV. Each search's energies count from the lowest, in DFT, of a few forms of the layer alone, among them any lower one that it had itself made. These reactions were searched, unless a note says otherwise: the sort that is fastest on the clean face and up to two others, at the roomiest places that the layer leaves, and the likeliest of a few sorts of attack on the inhibitor. For each, the precursor was lowered into the layer from up to 32 starts, held with its bonds half made, and annealed. The lowest structures were climbed to saddles, or scanned along those bonds. Where the top was low, the precursor was also drawn back out by stages, to look for a higher point on its way in. DFT then converged the best path's top and its products, but didn't follow the path between them. A saddle has a negative curvature in DFT along the reacting bonds, and may have soft unstable motions besides. Where none was reached, the top is a structure that springs held, without the springs' energy, which can lie above or below the true saddle. Where the way in has a top too, the values are for the one whose free energy at 500 K is estimated to be higher, and each rate takes whichever is higher by its own method and temperature. A second learned potential also annealed some of the best structures, and its structure is used where DFT found that clearly lower. A lower pose or path, or another reaction altogether, may exist.", "states": "All of these are r²SCAN+rVV10's, unless a key names another method. An atom's number is its place in the cell, and a bonded neighbour is any atom within about 1.3 times the sum of the covalent radii, which at a saddle can be a mere contact. Energies count from the surface before the step, with any arriving gas far away. Atoms' moments are Hirshfeld's. The dipole is the whole cell's, and is positive where its positive end is on top. The room above a site is the mean distance to the inhibitors' nearest heavy atom from points 1.5, 3 and 4.5 Å above it, each counted up to 6 Å. Positions are those of the precursor and the atoms that hold it, with the vacuum along +z.", "rates": "Rates are by transition-state theory, from each named method's energies on r²SCAN+rVV10's structures, with a value for each temperature. The spread is the range of the methods' logarithms. rev-vdW-DF2 and optB88-vdW are close kin, so their agreement shows little. Gases are ideal, with their translation, rigid rotation, symmetry number and spin. Vibrations from the clean face are r²SCAN+rVV10's harmonic ones for the same sort of state without the inhibitor, so they leave out any entropy that crowding takes. Estimated vibrations come from a rule of ours, which turns a gas's rigid motions into soft vibrations and is fitted to calculated ones, so their prefactors are only typical ones. On 919 calculated states, most of them outside that fit, it misses the free energy's thermal part by 12% on average (about 13-fold in a rate at 280 °C), and by far more with bulky ligands, so it's shifted to match a like calculated state where there is one. Every site is taken to cover 0.2 nm², to match the calculated one, to ignore its neighbours and to trap each molecule that strikes it while it's empty. Desorption follows from that by detailed balance. “At once” marks a constant over kT/h, about 10¹³ s⁻¹, where this theory fails and no spread is given. A reaction's rate is how fast an unreacted site is converted for good, if that were its only reaction. A product can fall back until its by-product leaves, or until a further step uses it up, which is assumed to take a second. Only the time that a site spends unreacted is counted, unless a reaction's note says otherwise, so a rate can exceed that step's. The rate includes the wait for a molecule, so it can't exceed the collisions, and methods that all reach that limit may still differ on the barrier. Tunnelling, other conformers and a weakly bound molecule's free gliding are left out, so the spread isn't the whole error. These are single steps on an ideal face, and not rates of growth."}, "known_errors": ["This method's transition states missed our check against measurements: r²SCAN+rVV10 put 18 of 19, mostly of small molecules on silicon and metals, lower against the gas than experiments do, and was off by 0.38 eV on average (76% of their mean size, or 3.7 decades in a rate at 250 °C), and rev-vdW-DF2 by 0.30 eV (59%). A second check judged r²SCAN+rVV10's mean errors by pass marks that we fixed beforehand. Its measurements are mostly of small molecules, and its desorptions mostly of weakly bound ones, near 200 K. The 55 free-energy barriers to desorption from metals were 22% off, mostly too high, which passes, but is no better than guessing one value for all (rev-vdW-DF2 was 30% off, mostly too low, and misses). Without Au and Ag r²SCAN+rVV10's error is 32%, which would miss. The 31 on bare oxides and graphite were 18% off, which passes (rev-vdW-DF2 was 29% off, and misses). The 20 prefactors of desorption were 1.5 decades off, mostly too high, which only just passes, but is no better than guessing one value for all. The 16 free-energy barriers to a first reaction on metals were 26% off, mostly too low, which misses (rev-vdW-DF2 was 26% off, mostly too low, and misses). The 14 free-energy barriers to a layer's decomposition on metals were 51% off, mostly too high, which misses, and is no better than guessing one value for all (rev-vdW-DF2 was 50% off, and misses). The worst was four times too high, in a perfect layer that left its fragments no free site, and 3 more layers gave no value. The 10 chances that a precursor reacts at a collision were 4.2 decades off, too high in 8, which misses, and is no better than guessing one value for all (rev-vdW-DF2 was 4.0 decades off, too high in 8, and misses). About half of those references are our estimates from the dose that saturates a face, whereas the calculation is for its best site. The 12 chances that H₂ or CH₄ reacts at a collision with a metal were 1.6 decades off, too high in 12, which passes (rev-vdW-DF2 was 1.0 decades off, too high in 10, and passes). The 43 full layers' densities were 27% off, which misses. On metals the outcome was right for 42 of 43 molecules that react on heating, and 18 of 27 that leave whole, which misses. Another 5 of its slowest cases hadn't ended. No rate was checked for a precursor of Mo, Ru or Hf, on a native oxide, or for any precursor on a layer.", "The layer is one packing in a small periodic cell, on an ideal slab, and a missing molecule repeats in every cell. A real layer has a range of gaps, and boundaries and dirt, and can spread aside to make room. A co-reactant can also change it, as by hydrolysing a silane's remaining ligands. So these numbers don't say whether a real film grows. No barrier in a layer has been checked against a measurement.", "Forty cases on layers were searched again, from another seed and with twice the effort. In r²SCAN+rVV10, 76 bound states moved by 0.06 eV on average (5% of the binding), and three were lower by 0.2 to 0.9 eV. 126 reactions' tops moved by 0.15 eV (13% of their mean distance from the gas's level): 12 were lower by 0.2 to 1.3 eV, and 14 higher by 0.2 to 1.0. So the fastest rate at 250 °C moved over a hundredfold on 17 of 75 faces. Both searches share their potentials and their rules for sites, and can miss the same path.", "Outside the rates, energies are electronic ones, extrapolated to no smearing, with no zero-point, thermal or entropy terms and no spin–orbit coupling. They hold for this slab and coverage, and the slab's size wasn't varied for this case.", "These are calculated steps on ideal slabs, and no forecast of whether or where a film grows, even where the methods agree. A rule that we built on such steps called 22 of 50 published cases of selective deposition rightly (44%), where always saying “no selectivity” gets 25."], "on_the_full_layer": {"the_layer_alone": {"room_above_the_roomiest_site_Å": 2.1, "work_function_eV": 2.4, "dipole_e_Å": 2.09}, "binding": {"doubts": ["Some of these results are doubtful; see the notes after them."], "value": {"quantity": "adsorption energy of the whole precursor, which is negative where it binds", "eV": {"r²SCAN+rVV10": -1.56, "optB88-vdW": -1.48, "rev-vdW-DF2": -1.24}, "agreement": "The slab's 3 methods with dispersion agree on the sign, and span 0.32 eV, or 21% of r²SCAN+rVV10's value."}, "held_by": "the charge that it has traded with the surface, with no bond or hydrogen bond, going by distances", "shortest_distances_Å": {"its Mo to an inhibitor's H": 2.86}, "height_of_its_Mo_above_the_undisturbed_layer's_highest_heavy_atom_Å": 0.4, "bader_charge_of_the_bound_molecule_e": -0.85, "notes_on_the_results": {"doubts": ["The whole precursor binds more strongly once it has entered between the inhibitors, which is listed as a reaction.", "The bound precursor is partly or wholly an ion, with no bond to the face or the layer. Such ions repel, so this binding holds only for about one to a cell, and doesn't show that they would fill the sites. No hybrid checked that transfer of charge, which semilocal functionals tend to overstate."]}}, "reactions": [{"sort": "scission of its Mo–Br bond", "equation": "MoO₂Br₂ → MoO₂Br* + Br*"}, {"sort": "the whole precursor's entry between the inhibitors, to bind there", "equation": "MoO₂Br₂ → MoO₂Br₂*, between the inhibitors"}], "not_searched": ["No further reaction was searched, since in the learned potential the precursor reacts freely with the face itself."], "rates": {"celsius": [250, 400, 550], "gas_pressure_Pa": 10, "log10_collisions_with_a_site_per_second": [4.1, 4.1, 4.0], "the_whole_molecule": {"vibrations": "estimated", "entropy_of_adsorption_J_per_mol_K_at_400_C_and_1_bar": -175, "desorption": {"log10_prefactor_per_second_at_400_C": 17.0, "arrhenius_activation_energy_eV_at_400_C": {"r²SCAN+rVV10": 1.42, "rev-vdW-DF2": 1.1, "optB88-vdW": 1.34}, "log10_rate_constant_per_second": {"r²SCAN+rVV10": [3.3, 6.4, 8.3], "rev-vdW-DF2": [6.4, 8.8, 10.3], "optB88-vdW": [4.1, 7.0, 8.8], "spread": [3.1, 2.4, 2.0]}}, "log10_share_of_sites_taken_if_it_did_not_react": {"r²SCAN+rVV10": [-0.1, -2.3, -4.2], "rev-vdW-DF2": [-2.3, -4.7, -6.2], "optB88-vdW": [-0.3, -2.9, -4.7], "spread": [2.2, 2.4, 2.0]}}, "reactions": [{"equation": "MoO₂Br₂ → MoO₂Br* + Br*"}, {"equation": "MoO₂Br₂ → MoO₂Br₂*, between the inhibitors"}]}}, "on_the_layer_with_one_molecule_missing": {"the_layer_alone": {"room_above_the_roomiest_site_Å": 4.3, "work_function_eV": 2.73, "dipole_e_Å": 1.81}, "binding": {"value": {"quantity": "adsorption energy of the whole precursor, which is negative where it binds", "eV": {"r²SCAN+rVV10": -5.97, "optB88-vdW": -5.55, "rev-vdW-DF2": -5.43}, "agreement": "The slab's 3 methods with dispersion agree on the sign, and span 0.54 eV, or 9% of r²SCAN+rVV10's value."}, "held_by": "bonding of its Mo to the face's Mo, bonding of its O to the face's Mo and bonding of its Br to the face's Mo", "shortest_distances_Å": {"its O to the face's Mo": 2.07, "its Mo to the face's Mo": 2.34}, "height_of_its_Mo_above_the_undisturbed_layer's_highest_heavy_atom_Å": -2.8, "bader_charge_of_the_bound_molecule_e": -2.44}, "reactions": [{"sort": "scission of its Mo–Br bond", "equation": "MoO₂Br₂ → MoO₂Br* + Br*", "outcome": "DFT converged a saddle. On the way in between the inhibitors, the potential found no hump that lay above both its own top of the reaction and a level 1.1 eV under the gas.", "doubts": ["Some of these results are doubtful; see the notes after them."], "values": [{"quantity": "energy of the saddle, from the layer and the gas apart", "eV": {"r²SCAN+rVV10": -5.54, "optB88-vdW": -5.12, "rev-vdW-DF2": -5.04}, "agreement": "The slab's 3 methods with dispersion agree on the sign, and span 0.50 eV, or 9% of r²SCAN+rVV10's value."}, {"quantity": "barrier, from the bound precursor to the saddle", "eV": {"r²SCAN+rVV10": 0.43, "optB88-vdW": 0.43, "rev-vdW-DF2": 0.39}, "agreement": "The slab's 3 methods with dispersion span 0.04 eV, or 9% of r²SCAN+rVV10's value."}, {"quantity": "reaction energy with all the products on the surface, from the layer and the gas apart", "eV": {"r²SCAN+rVV10": -6.3, "optB88-vdW": -5.67, "rev-vdW-DF2": -5.63}, "agreement": "The slab's 3 methods with dispersion agree on the sign, and span 0.67 eV, or 11% of r²SCAN+rVV10's value."}], "states": [{"state": "the reaction's top", "energy_eV": -5.54, "lengths_Å": {"Mo141–Br145": 2.83, "Mo141–Mo80": 2.45, "Br145–Mo80": 2.75}, "height_of_its_Mo_above_the_undisturbed_layer's_highest_heavy_atom_Å": -2.8, "bonded_neighbours_Å": {"Mo80": "11 Mo at 2.45 to 3.17, Br145 2.75", "Mo141": "O143 1.95, O142 2.02, Mo80 2.45, Mo85 2.56, Mo81 2.88, Br144 2.57, Br145 2.83", "Br145": "Mo70 2.71, Mo80 2.75, Mo141 2.83"}, "bader_charges_e": {"Mo80": 0.18, "Mo141": 1.12, "Br145": -0.58}, "moments_muB": {"cell": 0.29, "Mo80": -0.04, "Mo141": 0.27, "Br145": 0.01}, "work_function_eV": 3.31, "dipole_e_Å": 1.31}, {"state": "the products on the surface", "energy_eV": -6.3, "lengths_Å": {"Mo141–Br145": 4.92, "Mo141–Mo80": 2.68, "Br145–Mo80": 3.51}, "height_of_its_Mo_above_the_undisturbed_layer's_highest_heavy_atom_Å": -3.0, "bonded_neighbours_Å": {"Mo80": "O143 2.14, 11 Mo at 2.68 to 3.19", "Mo141": "O142 2.11, O143 2.18, Mo81 2.44, Mo85 2.47, Mo80 2.68, Mo86 2.98, Br144 2.53", "Br145": "Mo70 2.68, Mo67 2.70, Mo75 2.77"}, "bader_charges_e": {"Mo80": 0.35, "Mo141": 0.8, "Br145": -0.6}, "work_function_eV": 3.26, "dipole_e_Å": 1.35}], "positions_Å": {"the reaction's top": "Mo70 3.48 5.96 12.66; Mo74 0.86 5.35 12.64; Mo80 3.19 3.22 12.67; Mo81 2.66 0.58 12.64; Mo85 0.22 2.73 12.61; Mo86 -0.02 -0.06 12.64; Mo141 1.83 2.53 14.59; O142 1.24 0.66 14.12; O143 0.62 4.03 14.25; Br144 2.80 1.49 16.73; Br145 3.74 4.60 14.99"}, "notes_on_the_results": {"doubts": ["Its saddle wasn't followed down to the reactants and the products.", "Bonds that the equation doesn't show have changed in the products on the surface (Mo141–O143 parted), and its energy includes that."]}}], "not_searched": ["No further reaction was searched, since in the learned potential the precursor reacts freely with the face itself."], "note_on_the_rates": "The bound precursor hardly leaves at these temperatures, so its metal is taken up however slowly it then reacts.", "rates": {"celsius": [250, 400, 550], "gas_pressure_Pa": 10, "log10_collisions_with_a_site_per_second": [4.1, 4.1, 4.0], "the_whole_molecule": {"vibrations": "estimated", "entropy_of_adsorption_J_per_mol_K_at_400_C_and_1_bar": -198, "desorption": {"log10_prefactor_per_second_at_400_C": 18.2, "arrhenius_activation_energy_eV_at_400_C": {"r²SCAN+rVV10": 5.85, "rev-vdW-DF2": 5.31, "optB88-vdW": 5.44}, "log10_rate_constant_per_second": {"r²SCAN+rVV10": [-38.2, -25.6, -17.6], "rev-vdW-DF2": [-33.0, -21.6, -14.3], "optB88-vdW": [-34.2, -22.5, -15.1], "spread": [5.2, 4.0, 3.3]}}, "log10_share_of_sites_taken_if_it_did_not_react": {"r²SCAN+rVV10": [0.0, 0.0, 0.0], "rev-vdW-DF2": [0.0, 0.0, 0.0], "optB88-vdW": [0.0, 0.0, 0.0], "spread": [0.0, 0.0, 0.0]}}, "reactions": [{"equation": "MoO₂Br₂ → MoO₂Br* + Br*", "note": "By r²SCAN+rVV10 at 250 °C its product mostly falls back, so its rate rests on the assumed further step, and would be higher if that is quicker, as when its parts move apart on the metal or one of them desorbs.", "vibrations": "from the clean face and estimated", "over_its_transition_state_from_the_bound_molecule": {"log10_prefactor_per_second_at_400_C": 13.2, "arrhenius_activation_energy_eV_at_400_C": {"r²SCAN+rVV10": 0.49, "rev-vdW-DF2": 0.45, "optB88-vdW": 0.49}, "log10_rate_constant_per_second": {"r²SCAN+rVV10": [8.5, 9.6, 10.2], "rev-vdW-DF2": [8.9, 9.8, 10.5], "optB88-vdW": [8.5, 9.6, 10.2], "spread": [0.4, 0.2, 0.3]}}, "log10_reverse_rate_constant_per_second": {"r²SCAN+rVV10": [5.3, 7.1, 8.2], "rev-vdW-DF2": [7.0, 8.3, 9.2], "optB88-vdW": [7.4, 8.7, 9.5], "spread": [2.1, 1.6, 1.3]}, "log10_rate_of_first_reaching_its_product_per_site_per_second": {"r²SCAN+rVV10": [4.1, 4.1, 4.0], "rev-vdW-DF2": [4.1, 4.1, 4.0], "optB88-vdW": [4.1, 4.1, 4.0], "spread": [0.0, 0.0, 0.0]}, "log10_rate_per_site_per_second": {"r²SCAN+rVV10": [3.1, 2.5, 2.0], "rev-vdW-DF2": [1.9, 1.5, 1.2], "optB88-vdW": [1.1, 0.8, 0.7], "spread": [2.0, 1.7, 1.3]}}]}}, "run_times": ["annealing of the layer with the learned potential PET-MAD and D3(BJ), 2 runs (140 to 166 atoms): 436 to 568 s each on 16 vCPUs (AMD EPYC).", "search for the precursor's poses on the layer with the learned potential PET-MAD and D3(BJ), 2 runs (145 to 171 atoms): 659 to 892 s each on 16 vCPUs (AMD EPYC).", "search for the precursor's reaction in the layer with the learned potential PET-MAD and D3(BJ), 2 runs (145 to 171 atoms): 2,920 to 8,623 s each on 16 vCPUs (AMD EPYC).", "r²SCAN+rVV10 relaxation of a molecule in the DFT code, with the learned potential PET-MAD choosing the steps (5 atoms): 19 s on 8 vCPUs (AMD EPYC).", "r²SCAN+rVV10 single point of a molecule in the DFT code, with a search for lower electronic states (5 atoms): 58 s on 8 vCPUs (Intel Xeon).", "r²SCAN+rVV10 relaxation, with the learned potential PET-MAD choosing the steps, 10 runs (140 to 171 atoms): 90 to 1,181 s each on 16 vCPUs (AMD EPYC, Intel Xeon).", "anneals by molecular dynamics, and relaxations with a learned potential, and not DFT, 4 runs (145 to 171 atoms): 159 to 213 s each on one shared H100.", "r²SCAN+rVV10 single point, with a search for lower electronic states, 10 runs (140 to 171 atoms): 1,243 to 3,850 s each on 16 vCPUs (AMD EPYC, Intel Xeon).", "r²SCAN+rVV10 relaxation, with the learned potential PET-MAD choosing the steps (171 atoms): 1,180 s on 32 vCPUs (Intel Xeon).", "r²SCAN+rVV10 single point, with a search for lower electronic states, 2 runs (171 atoms): 423 to 488 s each on 32 vCPUs (AMD EPYC).", "r²SCAN+rVV10 held relaxation, with the learned potential PET-MAD choosing the steps (171 atoms): 1,122 s on 16 vCPUs (Intel Xeon).", "r²SCAN+rVV10 held relaxation, with the learned potential PET-MAD choosing the steps (171 atoms): 1,012 s on 32 vCPUs (AMD EPYC).", "r²SCAN+rVV10 search for a saddle in the DFT code, with the learned potential PET-MAD choosing the steps, 3 runs (145 to 171 atoms): 1,591 to 3,110 s each on 16 vCPUs (AMD EPYC, Intel Xeon).", "rev-vdW-DF2 single point, with a search for lower electronic states, 7 runs (140 to 171 atoms): 610 to 2,088 s each on 16 vCPUs (AMD EPYC, Intel Xeon).", "optB88-vdW single point, with a search for lower electronic states, 7 runs (140 to 171 atoms): 668 to 1,977 s each on 16 vCPUs (AMD EPYC, Intel Xeon).", "rev-vdW-DF2 single point of a molecule in the DFT code, with a search for lower electronic states (5 atoms): 26 s on 8 vCPUs (AMD EPYC).", "optB88-vdW single point of a molecule in the DFT code, with a search for lower electronic states (5 atoms): 45 s on 8 vCPUs (Intel Xeon).", "rev-vdW-DF2 single point, with a search for lower electronic states, 3 runs (145 to 171 atoms): 231 to 794 s each on 32 vCPUs (AMD EPYC, Intel Xeon).", "optB88-vdW single point, with a search for lower electronic states, 3 runs (145 to 171 atoms): 275 to 643 s each on 32 vCPUs (AMD EPYC, Intel Xeon)."]}